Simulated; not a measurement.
{"formula": "MnRhPdCu", "space_group": "Pma2", "property": "magnetocrystalline anisotropy and orbital moments", "method": {"name": "r²SCAN with spin–orbit coupling, in the projected form, by second variation, summed by tetrahedra, without the spins' canting", "program": "dft", "known_error": "On 20 ferromagnetic metals in our tests, given their measured structures and orders, it had the measured easy direction for 16 and the anisotropy constant within a factor of two for 10, but another order can reverse its sign. r²SCAN has no unique form for spins that can tilt. On 60 random magnets with small cells, in the DFT code but with smearing, older PAW data and coarser k-meshes, the spin–orbit part in its multicollinear form, which we trust less, differed from the projected form's by a median of 21%, and had the other sign for 6."}, "notes": ["These values belong to the calculated collinear order, which may well not be the real one, and another order would have others.", "In the calculated order, spins are opposed in all of the Mn–Mn pairs at 2.93 Å and in none at 3.14 Å. The real crystal's pattern can be another.", "The remaining notes are on the crystal's structure and ground state.", "r²SCAN can give a metal moments that are too large, or that the real one lacks, and can choose the wrong order."], "values": {"anisotropy_constant_MJ_per_m3": 0.96, "anisotropy_energy_meV_per_magnetic_atom": 0.33, "easy_axis": "b", "hard_axis": "c", "direction_is_clear_of_the_k_point_error": true, "orbital_moments_μB": {"spins along b": {"Mn": 0.019, "Rh": -0.006, "Pd": 0.001}, "spins along a": {"Mn": 0.02, "Rh": 0.012, "Pd": 0.003}}}, "structure": {"cell": {"a": 4.281, "b": 4.302, "c": 5.92}, "sites": [["Mn", "2c", 0.25, 0.2323, 0], ["Rh", "2c", 0.25, 0.728, 0.2466], ["Pd", "2c", 0.25, 0.7316, 0.7343], ["Cu", "2c", 0.25, 0.2244, 0.4873]], "relaxed_in": "r²SCAN", "starting_structure": "a calculated one from the Alexandria database"}, "ground_state": {"method": "r²SCAN", "program": "dft", "energy_above_hull_meV_per_atom": 49, "magnetic_order": "antiferromagnetic"}, "notes_on_the_results": {"notes": ["Spin–orbit coupling is added to the collinear state by second variation. In r²SCAN the spin moments within atomic spheres are Mn ±3.90, Rh ±0.15, Pd ±0.05 μB.", "The easiest direction is b. Spins along a cost 0.326 meV per magnetic atom more, and along c, the hardest, 0.398. The barrier between the first two is K = 0.96 MJ/m³, to within about 0.03 from the k-points and how they are summed.", "In meV per magnetic atom, the energy along a less that along b is made of +0.396 from spin–orbit coupling in second variation with smearing, −0.019 from removing the smearing and −0.051 from the dipolar fields between the atoms (without a sample's shape). Half the change in each element's spin–orbit energy is Mn +0.003, Rh +0.322, Pd +0.122, Cu −0.051. That splits what two elements cause together equally between them, and would add up to the first part if second order were exact.", "Orbital moments are means over a site's atoms, projected on orthogonalised (Löwdin) atomic orbitals, in second variation, and positive where parallel to the atom's spin.", "The dipolar part is summed over the spin density of the run without spin–orbit coupling. It leaves out each atom's field on itself, taking an atom to be all the points that lie nearest to it.", "In its projected form, r²SCAN sees the spin density only along the direction that is being tested, so a tilt of the spins away from that direction has no exchange field. Symmetry lets the spins cant when they lie along some of these directions. The projected form leaves out the energy of that canting, which can exceed the whole anisotropy, and reverse its sign.", "The finest k-mesh has 6,075 points. The directions' energies are summed on it by tetrahedra, which have no smearing but converge more slowly with the k-mesh. The density, the spin and orbital moments and the elements' shares have a Gaussian smearing of 0.1 eV. The PAW data and the cutoff, of 528 eV, are the defaults of the DFT code.", "The anisotropy is for 0 K, and includes the dipolar energy. We haven't tested the orbital moments against measurements. The anisotropy belongs to the distorted crystal, and can be quite different in space group P4mm, with which the relaxation began.", "The remaining notes are on the crystal's structure and ground state.", "The crystal's relaxation began in space group P4mm with 4 atoms in the primitive cell, and didn't keep that symmetry."]}, "run_times": {"this_property": ["r²SCAN single point (16 atoms, 225 k-points, spin-polarised): 82 s on 8 vCPUs (Intel Xeon).", "NumPy and SciPy, dipolar sum over the spin density: 8 s on 8 vCPUs (Intel Xeon).", "r²SCAN single point with force-theorem magnetic anisotropy, continued from the converged state, 2 runs (16 atoms, 225 k-points, spin-polarised): 14 min (1,800-point k-mesh for the non-self-consistent bands) and 31 min (6,075-point k-mesh for the non-self-consistent bands) on 8 vCPUs (Intel Xeon).", "Together these used 6.2 vCPU-hours."]}}